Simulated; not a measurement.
{"formula": "BeSe", "space_group": "F-43m", "property": "phonon spectrum", "method": {"name": "harmonic phonons by finite displacements in r²SCAN", "program": "The DFT code for the forces and phonopy 4.13 for the interpolation, with our own scripts for the force constants and sums", "known_error": "In our tests of r²SCAN on insulators without moments, the highest optical frequency at Γ, without any longitudinal shift, was typically 1.3% from the measured one (91 crystals) and the entropy at 298 K 1.2% (62), with nine in ten within about 6 and 4%, but one soft polar mode was 30% too low."}, "notes": ["The force constants are from frozen waves at 19 distinct wavevectors, on a superlattice that is at least 20 Å across.", "The LO–TO splitting is from Born charges and ε∞ found by perturbation theory with r²SCAN.", "The optical frequencies at Γ are without the shift of the longitudinal modes.", "The sums over the modes are given whether or not the crystal survives to each temperature, and leave out anharmonicity and thermal expansion.", "An instability between the calculated wavevectors could be missed, as could a weak one to a uniform strain.", "The Debye temperature is that of a Debye spectrum with the same mean frequency, and can lie far from the usual one, which rests on the sound waves.", "The dispersion's lines are in the reciprocal axes of the conventional cell, and run from Γ up to the wave that doubles the primitive cell. A point with * is interpolated, which is least sure for the lowest branches, and can make a real mode imaginary. At ζ = 0 the longitudinal modes have their shift for that direction.", "The remaining notes are on the crystal's structure and ground state.", "The gap in r²SCAN is typically 20 to 30% too narrow, by our tests."], "structure": {"cell": {"a": 5.163}, "sites": [["Be", "4a", 0, 0, 0], ["Se", "4c", 0.25, 0.25, 0.25]], "relaxed_in": "r²SCAN", "starting_structure": "a calculated one from the Materials Project"}, "values": {"has_imaginary_modes": false, "highest_frequency_cm-1": 611, "optical_frequencies_at_gamma_cm-1": [496, 496, 496], "highest_longitudinal_frequency_at_gamma_cm-1": 574, "frequencies_at_zone_boundary_cm-1": {"L": [104, 104, 223, 480, 480, 566], "X": [146, 146, 223, 446, 446, 611]}, "dispersion_cm-1": {"(ζ, 0, 0)": {"ζ = 0": [0, 0, 0, 496, 496, 574], "ζ = 1/4": [63, 63, 88, 485, 485, 578], "ζ = 1/2": [111, 111, 161, 465, 465, 590], "ζ = 3/4": [138, 138, 208, 451, 451, 604], "ζ = 1": [146, 146, 223, 446, 446, 611]}, "(ζ, ζ, 0)": {"ζ = 0": [0, 0, 0, 496, 496, 574], "ζ = 1/4": [67, 90, 126, 482, 488, 568], "ζ = 1/2": [116, 161, 191, 472, 480, 539], "ζ = 3/4": [140, 184, 207, 454, 462, 560], "ζ = 1": [146, 146, 223, 446, 446, 611]}, "(ζ, ζ, ζ)": {"ζ = 0": [0, 0, 0, 496, 496, 574], "ζ = 1/8*": [46, 46, 88, 492, 492, 571], "ζ = 1/4": [80, 80, 160, 484, 484, 570], "ζ = 3/8*": [99, 99, 207, 482, 482, 566], "ζ = 1/2": [104, 104, 223, 480, 480, 566]}}, "density_of_states": {"bin_width_cm-1": 40, "percent_of_modes": [0, 2, 9, 18, 11, 9, 0, 0, 0, 0, 0, 25, 8, 9, 7, 0]}, "mean_frequency_cm-1": 326, "mean_frequency_by_element_cm-1": {"Be": 479, "Se": 172}, "debye_temperature_of_the_mean_frequency_K": 625, "widest_gap_cm-1": 223, "branch_groups": [{"branches": 3, "range_cm-1": [0, 223], "kinetic_energy_percent": {"Se": 94}}, {"branches": 2, "range_cm-1": [446, 496], "kinetic_energy_percent": {"Be": 93}}, {"branches": 1, "range_cm-1": [531, 611], "kinetic_energy_percent": {"Be": 98}}], "zero_point_energy_meV_per_atom": 60.6, "vibrational_free_energy_meV_per_atom": {"50 K": 60, "100 K": 59, "200 K": 48, "298 K": 30, "600 K": -63, "1000 K": -242}, "vibrational_entropy_J_per_K_mol_atoms": {"50 K": 1.4, "100 K": 5.6, "200 K": 14.2, "298 K": 21.4, "600 K": 36.7, "1000 K": 48.9}, "isochoric_heat_capacity_J_per_K_mol_atoms": {"50 K": 3.6, "100 K": 9.0, "200 K": 16.0, "298 K": 19.7, "600 K": 23.4, "1000 K": 24.4}, "isochoric_specific_heat_at_298_K_J_per_g_K": 0.449, "mean_on_site_force_constant_N_per_m": {"Be": 127, "Se": 173}, "rms_displacement_along_one_axis_at_298_K_Å": {"Be": 0.09, "Se": 0.074}, "rms_displacement_along_one_axis_at_0_K_Å": {"Be": 0.067, "Se": 0.038}}, "measured": ["The measured highest Raman-active phonon that isn't an LO mode is 501 cm⁻¹, by Raman spectroscopy, on a film (Pages et al., Applied Physics Letters, 2000).", "A measured frequency includes anharmonicity, which a harmonic one leaves out, and a mode that the measurement doesn't see can lie higher."], "ground_state": {"method": "r²SCAN", "program": "dft", "energy_above_hull_meV_per_atom": 0, "magnetic_order": "none"}, "notes_on_the_results": {"notes": ["The zone's boundary is listed only where a wave doubles the cell. The softest mode there has 92% of its kinetic energy on Se, and moves the atoms mostly across the wavevector. Se moves furthest."]}, "run_times": {"this_property": ["r²SCAN single point, 44 runs: from 2 s (2 atoms, 8×8×8 k-mesh) to 84 s (16 atoms, 64 k-points) on 4 vCPUs (AMD EPYC), summing to 33 min.", "r²SCAN DFPT permittivity and Born charges with their ground state (2 atoms, 7×7×7 k-mesh, 8×8×8 k-mesh for the field's response in a reduced basis): 12 s on 4 vCPUs (AMD EPYC).", "phonopy, phonon spectrum and thermal properties from given force constants (2 atoms): 3 s on 4 vCPUs (AMD EPYC).", "phonopy, phonon density of states from given force constants (2 atoms): 3 s on 4 vCPUs (AMD EPYC).", "phonopy, phonon dispersion from given force constants (2 atoms): 3 s on 4 vCPUs (AMD EPYC).", "Together these used 2.2 vCPU-hours."]}}